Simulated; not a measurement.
{"series": "On ScF₃(100) at its fivefold site, one Sc atom takes one Br after another", "what_changes": "their number", "about": "These values are gathered from the members' own records, and the series may have further members that aren't given here. A pair of members is compared in the methods that have both. The methods disagree on it if two put it in opposite orders, each by more than any stated margin, and it's otherwise too close to tell if one is within that margin. Signs are counted likewise. A percentage is null where the mean size is within the margin. Agreement between methods doesn't show that they're right.", "quantities": [{"quantity": "the energy to take up the last ligand from its acid, in eV", "methods_and_checks": ["A model of a step in thermal atomic layer etching. Materials and reagents are varied systematically, so this pair needn't be a known or workable etch. Each value is the energy of its equation's right side less the left, so a large positive one is a very unfavourable step. What isn't in square brackets is a gas. Each gas is the one written molecule, though some would condense or form dimers, as those of Al and Ga do strongly. Plane-wave PAW DFT, with no zero-point terms. Learned potentials proposed the structures, r²SCAN+rVV10 converged them, and any other method is a single point on those. RPBE has no dispersion term, so can put a state that dispersion binds, as it does a large adsorbed molecule, far too high. This sort missed our check against the temperatures at which chlorosilanes and TiCl₄ begin to etch fluoride powders, which tests only an order. Over 17 cases, the energy of an atom's whole removal from one flat face in r²SCAN+rVV10 put 28 of 38 like pairs (74%) in the measured order, where the mark was 75% and chance gives 50%. Those cases rest on seven slabs, and no other ligand or sort of surface was tested. With two or more ligands on the atom, one search alone can miss a far lower form. "], "members": [{"member": "1", "note": "[surface] + HBr → [Sc with 1 Br] + HF. Its own record lists a doubt.", "r²SCAN+rVV10": -0.04, "HSE06-D3(BJ)": -0.08, "rev-vdW-DF2": 0.08, "RPBE": 0.28, "ωB97M-V": -0.09}, {"member": "2", "note": "[Sc with 1 Br] + HBr → [Sc with 2 Br] + HF. Its own record lists a doubt.", "r²SCAN+rVV10": 0.02, "HSE06-D3(BJ)": 0.01, "rev-vdW-DF2": 0.22, "RPBE": 0.66, "ωB97M-V": 0.02}, {"member": "3", "note": "[Sc with 2 Br] + HBr → [Sc with 3 Br] + HF. By a learned potential, the surface with 3 Br on its Sc atom and 3 F fewer is metastable by about 0.6 eV. Its own record lists a doubt.", "r²SCAN+rVV10": 0.58, "HSE06-D3(BJ)": 0.57, "rev-vdW-DF2": 0.72, "RPBE": 1.12, "ωB97M-V": 0.57}], "agreement": {"margin": 0.03, "all methods but RPBE": {"on_each_member's_sign": {"agree": 1, "disagree": 1, "too_close_to_tell": 1}, "on_each_pair's_order": {"agree": 3, "disagree": 0}}, "all methods": {"on_each_member's_sign": {"agree": 1, "disagree": 1, "too_close_to_tell": 1}, "on_each_pair's_order": {"agree": 3, "disagree": 0}}, "HSE06-D3(BJ) against r²SCAN+rVV10": {"on_each_member's_sign": {"agree": 2, "disagree": 0, "too_close_to_tell": 1}, "on_each_pair's_order": {"agree": 3, "disagree": 0}, "mean_difference": -0.02, "mean_absolute_difference_as_percent_of_the_mean_size": 9.4, "mean_absolute_difference_in_changes_between_members_as_percent_of_their_mean_size": 4.8}, "rev-vdW-DF2 against r²SCAN+rVV10": {"on_each_member's_sign": {"agree": 1, "disagree": 1, "too_close_to_tell": 1}, "on_each_pair's_order": {"agree": 3, "disagree": 0}, "mean_difference": 0.153, "mean_absolute_difference_as_percent_of_the_mean_size": 71.9, "mean_absolute_difference_in_changes_between_members_as_percent_of_their_mean_size": 12.9}, "ωB97M-V against r²SCAN+rVV10": {"on_each_member's_sign": {"agree": 2, "disagree": 0, "too_close_to_tell": 1}, "on_each_pair's_order": {"agree": 3, "disagree": 0}, "mean_difference": -0.02, "mean_absolute_difference_as_percent_of_the_mean_size": 9.4, "mean_absolute_difference_in_changes_between_members_as_percent_of_their_mean_size": 8.1}, "RPBE against r²SCAN+rVV10": {"on_each_member's_sign": {"agree": 1, "disagree": 1, "too_close_to_tell": 1}, "on_each_pair's_order": {"agree": 3, "disagree": 0}, "mean_difference": 0.5, "mean_absolute_difference_as_percent_of_the_mean_size": 234.4, "mean_absolute_difference_in_changes_between_members_as_percent_of_their_mean_size": 51.6}}}, {"quantity": "the energy for the atom to leave with its ligands, in eV", "methods_and_checks": ["A model of a step in thermal atomic layer etching. Materials and reagents are varied systematically, so this pair needn't be a known or workable etch. Each value is the energy of its equation's right side less the left, so a large positive one is a very unfavourable step. What isn't in square brackets is a gas. Each gas is the one written molecule, though some would condense or form dimers, as those of Al and Ga do strongly. Plane-wave PAW DFT, with no zero-point terms. Learned potentials proposed the structures, r²SCAN+rVV10 converged them, and any other method is a single point on those. RPBE has no dispersion term, so can put a state that dispersion binds, as it does a large adsorbed molecule, far too high. This sort missed our check against the temperatures at which chlorosilanes and TiCl₄ begin to etch fluoride powders, which tests only an order. Over 17 cases, the energy of an atom's whole removal from one flat face in r²SCAN+rVV10 put 28 of 38 like pairs (74%) in the measured order, where the mark was 75% and chance gives 50%. Those cases rest on seven slabs, and no other ligand or sort of surface was tested. With two or more ligands on the atom, one search alone can miss a far lower form. "], "members": [{"member": "1", "note": "[Sc with 1 Br] → [vacancy] + ScF₂Br. In r²SCAN+rVV10 the vacancy can heal by 0.5 eV. Its own record lists a doubt.", "r²SCAN+rVV10": 5.14, "HSE06-D3(BJ)": 5.61, "rev-vdW-DF2": 4.84, "RPBE": 4.4, "ωB97M-V": 5.25}, {"member": "2", "note": "[Sc with 2 Br] → [vacancy] + ScFBr₂. In r²SCAN+rVV10 the vacancy can heal by 0.5 eV. Its own record lists a doubt.", "r²SCAN+rVV10": 5.22, "HSE06-D3(BJ)": 5.63, "rev-vdW-DF2": 4.78, "RPBE": 3.89, "ωB97M-V": 5.35}, {"member": "3", "note": "[Sc with 3 Br] → [vacancy] + ScBr₃. By a learned potential, the surface with 3 Br on its Sc atom and 3 F fewer is metastable by about 0.6 eV. In r²SCAN+rVV10 the vacancy can heal by 0.5 eV. Its own record lists a doubt.", "r²SCAN+rVV10": 4.77, "HSE06-D3(BJ)": 5.11, "rev-vdW-DF2": 4.23, "RPBE": 2.95, "ωB97M-V": 4.94}], "agreement": {"margin": 0.03, "all methods but RPBE": {"on_each_member's_sign": {"agree": 3, "disagree": 0}, "on_each_pair's_order": {"agree": 2, "disagree": 1}}, "all methods": {"on_each_member's_sign": {"agree": 3, "disagree": 0}, "on_each_pair's_order": {"agree": 2, "disagree": 1}}, "HSE06-D3(BJ) against r²SCAN+rVV10": {"on_each_member's_sign": {"agree": 3, "disagree": 0}, "on_each_pair's_order": {"agree": 2, "disagree": 0, "too_close_to_tell": 1}, "mean_difference": 0.407, "mean_absolute_difference_as_percent_of_the_mean_size": 8.1, "mean_absolute_difference_in_changes_between_members_as_percent_of_their_mean_size": 28.9}, "rev-vdW-DF2 against r²SCAN+rVV10": {"on_each_member's_sign": {"agree": 3, "disagree": 0}, "on_each_pair's_order": {"agree": 2, "disagree": 1}, "mean_difference": -0.427, "mean_absolute_difference_as_percent_of_the_mean_size": 8.5, "mean_absolute_difference_in_changes_between_members_as_percent_of_their_mean_size": 53.3}, "ωB97M-V against r²SCAN+rVV10": {"on_each_member's_sign": {"agree": 3, "disagree": 0}, "on_each_pair's_order": {"agree": 3, "disagree": 0}, "mean_difference": 0.137, "mean_absolute_difference_as_percent_of_the_mean_size": 2.7, "mean_absolute_difference_in_changes_between_members_as_percent_of_their_mean_size": 13.3}, "RPBE against r²SCAN+rVV10": {"on_each_member's_sign": {"agree": 3, "disagree": 0}, "on_each_pair's_order": {"agree": 2, "disagree": 1}, "mean_difference": -1.3, "mean_absolute_difference_as_percent_of_the_mean_size": 25.7, "mean_absolute_difference_in_changes_between_members_as_percent_of_their_mean_size": 240.0}}}, {"quantity": "the energy of the whole removal from this site, in eV", "methods_and_checks": ["A model of a step in thermal atomic layer etching. Materials and reagents are varied systematically, so this pair needn't be a known or workable etch. Each value is the energy of its equation's right side less the left, so a large positive one is a very unfavourable step. What isn't in square brackets is a gas. Each gas is the one written molecule, though some would condense or form dimers, as those of Al and Ga do strongly. Plane-wave PAW DFT, with no zero-point terms. Learned potentials proposed the structures, r²SCAN+rVV10 converged them, and any other method is a single point on those. RPBE has no dispersion term, so can put a state that dispersion binds, as it does a large adsorbed molecule, far too high. This sort missed our check against the temperatures at which chlorosilanes and TiCl₄ begin to etch fluoride powders, which tests only an order. Over 17 cases, the energy of an atom's whole removal from one flat face in r²SCAN+rVV10 put 28 of 38 like pairs (74%) in the measured order, where the mark was 75% and chance gives 50%. Those cases rest on seven slabs, and no other ligand or sort of surface was tested. With two or more ligands on the atom, one search alone can miss a far lower form. "], "members": [{"member": "1", "note": "[surface] + HBr → [vacancy] + ScF₂Br + HF. In r²SCAN+rVV10 the vacancy can heal by 0.5 eV. Its own record lists a doubt.", "r²SCAN+rVV10": 5.1, "HSE06-D3(BJ)": 5.53, "rev-vdW-DF2": 4.91, "RPBE": 4.68, "ωB97M-V": 5.16}, {"member": "2", "note": "[surface] + 2 HBr → [vacancy] + ScFBr₂ + 2 HF. In r²SCAN+rVV10 the vacancy can heal by 0.5 eV. Its own record lists a doubt.", "r²SCAN+rVV10": 5.2, "HSE06-D3(BJ)": 5.57, "rev-vdW-DF2": 5.08, "RPBE": 4.83, "ωB97M-V": 5.28}, {"member": "3", "note": "[surface] + 3 HBr → [vacancy] + ScBr₃ + 3 HF. In r²SCAN+rVV10 the vacancy can heal by 0.5 eV. Its own record lists a doubt.", "r²SCAN+rVV10": 5.33, "HSE06-D3(BJ)": 5.62, "rev-vdW-DF2": 5.25, "RPBE": 5.01, "ωB97M-V": 5.44}], "agreement": {"margin": 0.03, "all methods but RPBE": {"on_each_member's_sign": {"agree": 3, "disagree": 0}, "on_each_pair's_order": {"agree": 3, "disagree": 0}}, "all methods": {"on_each_member's_sign": {"agree": 3, "disagree": 0}, "on_each_pair's_order": {"agree": 3, "disagree": 0}}, "HSE06-D3(BJ) against r²SCAN+rVV10": {"on_each_member's_sign": {"agree": 3, "disagree": 0}, "on_each_pair's_order": {"agree": 3, "disagree": 0}, "mean_difference": 0.363, "mean_absolute_difference_as_percent_of_the_mean_size": 7.0, "mean_absolute_difference_in_changes_between_members_as_percent_of_their_mean_size": 60.9}, "rev-vdW-DF2 against r²SCAN+rVV10": {"on_each_member's_sign": {"agree": 3, "disagree": 0}, "on_each_pair's_order": {"agree": 3, "disagree": 0}, "mean_difference": -0.13, "mean_absolute_difference_as_percent_of_the_mean_size": 2.5, "mean_absolute_difference_in_changes_between_members_as_percent_of_their_mean_size": 47.8}, "ωB97M-V against r²SCAN+rVV10": {"on_each_member's_sign": {"agree": 3, "disagree": 0}, "on_each_pair's_order": {"agree": 3, "disagree": 0}, "mean_difference": 0.0833, "mean_absolute_difference_as_percent_of_the_mean_size": 1.6, "mean_absolute_difference_in_changes_between_members_as_percent_of_their_mean_size": 21.7}, "RPBE against r²SCAN+rVV10": {"on_each_member's_sign": {"agree": 3, "disagree": 0}, "on_each_pair's_order": {"agree": 3, "disagree": 0}, "mean_difference": -0.37, "mean_absolute_difference_as_percent_of_the_mean_size": 7.1, "mean_absolute_difference_in_changes_between_members_as_percent_of_their_mean_size": 43.5}}}, {"quantity": "the energy of the whole removal from the bulk crystal, in eV", "methods_and_checks": ["A model of a step in thermal atomic layer etching. Materials and reagents are varied systematically, so this pair needn't be a known or workable etch. Each value is the energy of its equation's right side less the left, so a large positive one is a very unfavourable step. What isn't in square brackets is a gas. Each gas is the one written molecule, though some would condense or form dimers, as those of Al and Ga do strongly. Plane-wave PAW DFT, with no zero-point terms. Learned potentials proposed the structures, r²SCAN+rVV10 converged them, and any other method is a single point on those. RPBE has no dispersion term, so can put a state that dispersion binds, as it does a large adsorbed molecule, far too high. This sort missed our check against the temperatures at which chlorosilanes and TiCl₄ begin to etch fluoride powders, which tests only an order. Over 17 cases, the energy of an atom's whole removal from one flat face in r²SCAN+rVV10 put 28 of 38 like pairs (74%) in the measured order, where the mark was 75% and chance gives 50%. Those cases rest on seven slabs, and no other ligand or sort of surface was tested. With two or more ligands on the atom, one search alone can miss a far lower form. "], "members": [{"member": "1", "note": "[Sc's share of the crystal] + HBr → ScF₂Br + HF. Its own record lists a doubt.", "r²SCAN+rVV10": 3.82, "HSE06-D3(BJ)": 3.7, "rev-vdW-DF2": 3.4, "RPBE": 2.59, "ωB97M-V": 3.86}, {"member": "2", "note": "[Sc's share of the crystal] + 2 HBr → ScFBr₂ + 2 HF. Its own record lists a doubt.", "r²SCAN+rVV10": 3.92, "HSE06-D3(BJ)": 3.74, "rev-vdW-DF2": 3.56, "RPBE": 2.74, "ωB97M-V": 3.98}, {"member": "3", "note": "[Sc's share of the crystal] + 3 HBr → ScBr₃ + 3 HF. Its own record lists a doubt.", "r²SCAN+rVV10": 4.05, "HSE06-D3(BJ)": 3.79, "rev-vdW-DF2": 3.74, "RPBE": 2.92, "ωB97M-V": 4.14}], "agreement": {"margin": 0.03, "all methods but RPBE": {"on_each_member's_sign": {"agree": 3, "disagree": 0}, "on_each_pair's_order": {"agree": 3, "disagree": 0}}, "all methods": {"on_each_member's_sign": {"agree": 3, "disagree": 0}, "on_each_pair's_order": {"agree": 3, "disagree": 0}}, "HSE06-D3(BJ) against r²SCAN+rVV10": {"on_each_member's_sign": {"agree": 3, "disagree": 0}, "on_each_pair's_order": {"agree": 3, "disagree": 0}, "mean_difference": -0.187, "mean_absolute_difference_as_percent_of_the_mean_size": 4.7, "mean_absolute_difference_in_changes_between_members_as_percent_of_their_mean_size": 60.9}, "rev-vdW-DF2 against r²SCAN+rVV10": {"on_each_member's_sign": {"agree": 3, "disagree": 0}, "on_each_pair's_order": {"agree": 3, "disagree": 0}, "mean_difference": -0.363, "mean_absolute_difference_as_percent_of_the_mean_size": 9.2, "mean_absolute_difference_in_changes_between_members_as_percent_of_their_mean_size": 47.8}, "ωB97M-V against r²SCAN+rVV10": {"on_each_member's_sign": {"agree": 3, "disagree": 0}, "on_each_pair's_order": {"agree": 3, "disagree": 0}, "mean_difference": 0.0633, "mean_absolute_difference_as_percent_of_the_mean_size": 1.6, "mean_absolute_difference_in_changes_between_members_as_percent_of_their_mean_size": 21.7}, "RPBE against r²SCAN+rVV10": {"on_each_member's_sign": {"agree": 3, "disagree": 0}, "on_each_pair's_order": {"agree": 3, "disagree": 0}, "mean_difference": -1.18, "mean_absolute_difference_as_percent_of_the_mean_size": 30.0, "mean_absolute_difference_in_changes_between_members_as_percent_of_their_mean_size": 43.5}}}, {"quantity": "the energy to take up the last ligand from another reagent, in eV", "methods_and_checks": ["A model of a step in thermal atomic layer etching. Materials and reagents are varied systematically, so this pair needn't be a known or workable etch. Each value is the energy of its equation's right side less the left, so a large positive one is a very unfavourable step. What isn't in square brackets is a gas. Each gas is the one written molecule, though some would condense or form dimers, as those of Al and Ga do strongly. Plane-wave PAW DFT, with no zero-point terms. Learned potentials proposed the structures, r²SCAN+rVV10 converged them, and any other method is a single point on those. RPBE has no dispersion term, so can put a state that dispersion binds, as it does a large adsorbed molecule, far too high. This sort missed our check against the temperatures at which chlorosilanes and TiCl₄ begin to etch fluoride powders, which tests only an order. Over 17 cases, the energy of an atom's whole removal from one flat face in r²SCAN+rVV10 put 28 of 38 like pairs (74%) in the measured order, where the mark was 75% and chance gives 50%. Those cases rest on seven slabs, and no other ligand or sort of surface was tested. With two or more ligands on the atom, one search alone can miss a far lower form. "], "members": [{"member": "1", "note": "[surface] + SiBr₄ → [Sc with 1 Br] + SiFBr₃. Its own record lists a doubt.", "r²SCAN+rVV10": -0.59, "HSE06-D3(BJ)": -0.48, "rev-vdW-DF2": -0.4, "RPBE": -0.18, "ωB97M-V": -0.62}, {"member": "2", "note": "[Sc with 1 Br] + SiBr₄ → [Sc with 2 Br] + SiFBr₃. Its own record lists a doubt.", "r²SCAN+rVV10": -0.53, "HSE06-D3(BJ)": -0.39, "rev-vdW-DF2": -0.26, "RPBE": 0.2, "ωB97M-V": -0.51}, {"member": "3", "note": "[Sc with 2 Br] + SiBr₄ → [Sc with 3 Br] + SiFBr₃. By a learned potential, the surface with 3 Br on its Sc atom and 3 F fewer is metastable by about 0.6 eV. Its own record lists a doubt.", "r²SCAN+rVV10": 0.03, "HSE06-D3(BJ)": 0.17, "rev-vdW-DF2": 0.24, "RPBE": 0.66, "ωB97M-V": 0.03}], "agreement": {"margin": 0.03, "all methods but RPBE": {"on_each_member's_sign": {"agree": 2, "disagree": 0, "too_close_to_tell": 1}, "on_each_pair's_order": {"agree": 3, "disagree": 0}}, "all methods": {"on_each_member's_sign": {"agree": 1, "disagree": 1, "too_close_to_tell": 1}, "on_each_pair's_order": {"agree": 3, "disagree": 0}}, "HSE06-D3(BJ) against r²SCAN+rVV10": {"on_each_member's_sign": {"agree": 2, "disagree": 0, "too_close_to_tell": 1}, "on_each_pair's_order": {"agree": 3, "disagree": 0}, "mean_difference": 0.13, "mean_absolute_difference_as_percent_of_the_mean_size": 33.9, "mean_absolute_difference_in_changes_between_members_as_percent_of_their_mean_size": 4.8}, "rev-vdW-DF2 against r²SCAN+rVV10": {"on_each_member's_sign": {"agree": 2, "disagree": 0, "too_close_to_tell": 1}, "on_each_pair's_order": {"agree": 3, "disagree": 0}, "mean_difference": 0.223, "mean_absolute_difference_as_percent_of_the_mean_size": 58.3, "mean_absolute_difference_in_changes_between_members_as_percent_of_their_mean_size": 12.9}, "ωB97M-V against r²SCAN+rVV10": {"on_each_member's_sign": {"agree": 2, "disagree": 0, "too_close_to_tell": 1}, "on_each_pair's_order": {"agree": 3, "disagree": 0}, "mean_difference": -0.00333, "mean_absolute_difference_as_percent_of_the_mean_size": 4.3, "mean_absolute_difference_in_changes_between_members_as_percent_of_their_mean_size": 8.1}, "RPBE against r²SCAN+rVV10": {"on_each_member's_sign": {"agree": 1, "disagree": 1, "too_close_to_tell": 1}, "on_each_pair's_order": {"agree": 3, "disagree": 0}, "mean_difference": 0.59, "mean_absolute_difference_as_percent_of_the_mean_size": 153.9, "mean_absolute_difference_in_changes_between_members_as_percent_of_their_mean_size": 51.6}}}, {"quantity": "the energy of the whole removal from this site by that reagent, in eV", "methods_and_checks": ["A model of a step in thermal atomic layer etching. Materials and reagents are varied systematically, so this pair needn't be a known or workable etch. Each value is the energy of its equation's right side less the left, so a large positive one is a very unfavourable step. What isn't in square brackets is a gas. Each gas is the one written molecule, though some would condense or form dimers, as those of Al and Ga do strongly. Plane-wave PAW DFT, with no zero-point terms. Learned potentials proposed the structures, r²SCAN+rVV10 converged them, and any other method is a single point on those. RPBE has no dispersion term, so can put a state that dispersion binds, as it does a large adsorbed molecule, far too high. This sort missed our check against the temperatures at which chlorosilanes and TiCl₄ begin to etch fluoride powders, which tests only an order. Over 17 cases, the energy of an atom's whole removal from one flat face in r²SCAN+rVV10 put 28 of 38 like pairs (74%) in the measured order, where the mark was 75% and chance gives 50%. Those cases rest on seven slabs, and no other ligand or sort of surface was tested. With two or more ligands on the atom, one search alone can miss a far lower form. "], "members": [{"member": "1", "note": "[surface] + SiBr₄ → [vacancy] + ScF₂Br + SiFBr₃. In r²SCAN+rVV10 the vacancy can heal by 0.5 eV. Its own record lists a doubt.", "r²SCAN+rVV10": 4.55, "HSE06-D3(BJ)": 5.13, "rev-vdW-DF2": 4.43, "RPBE": 4.22, "ωB97M-V": 4.62}, {"member": "2", "note": "[surface] + 2 SiBr₄ → [vacancy] + ScFBr₂ + 2 SiFBr₃. In r²SCAN+rVV10 the vacancy can heal by 0.5 eV. Its own record lists a doubt.", "r²SCAN+rVV10": 4.1, "HSE06-D3(BJ)": 4.76, "rev-vdW-DF2": 4.11, "RPBE": 3.92, "ωB97M-V": 4.21}, {"member": "3", "note": "[surface] + 3 SiBr₄ → [vacancy] + ScBr₃ + 3 SiFBr₃. In r²SCAN+rVV10 the vacancy can heal by 0.5 eV. Its own record lists a doubt.", "r²SCAN+rVV10": 3.68, "HSE06-D3(BJ)": 4.41, "rev-vdW-DF2": 3.81, "RPBE": 3.64, "ωB97M-V": 3.83}], "agreement": {"margin": 0.03, "all methods but RPBE": {"on_each_member's_sign": {"agree": 3, "disagree": 0}, "on_each_pair's_order": {"agree": 3, "disagree": 0}}, "all methods": {"on_each_member's_sign": {"agree": 3, "disagree": 0}, "on_each_pair's_order": {"agree": 3, "disagree": 0}}, "HSE06-D3(BJ) against r²SCAN+rVV10": {"on_each_member's_sign": {"agree": 3, "disagree": 0}, "on_each_pair's_order": {"agree": 3, "disagree": 0}, "mean_difference": 0.657, "mean_absolute_difference_as_percent_of_the_mean_size": 16.0, "mean_absolute_difference_in_changes_between_members_as_percent_of_their_mean_size": 17.2}, "rev-vdW-DF2 against r²SCAN+rVV10": {"on_each_member's_sign": {"agree": 3, "disagree": 0}, "on_each_pair's_order": {"agree": 3, "disagree": 0}, "mean_difference": 0.00667, "mean_absolute_difference_as_percent_of_the_mean_size": 2.1, "mean_absolute_difference_in_changes_between_members_as_percent_of_their_mean_size": 28.7}, "ωB97M-V against r²SCAN+rVV10": {"on_each_member's_sign": {"agree": 3, "disagree": 0}, "on_each_pair's_order": {"agree": 3, "disagree": 0}, "mean_difference": 0.11, "mean_absolute_difference_as_percent_of_the_mean_size": 2.7, "mean_absolute_difference_in_changes_between_members_as_percent_of_their_mean_size": 9.2}, "RPBE against r²SCAN+rVV10": {"on_each_member's_sign": {"agree": 3, "disagree": 0}, "on_each_pair's_order": {"agree": 3, "disagree": 0}, "mean_difference": -0.183, "mean_absolute_difference_as_percent_of_the_mean_size": 4.5, "mean_absolute_difference_in_changes_between_members_as_percent_of_their_mean_size": 33.3}}}]}